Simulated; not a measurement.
{"formula": "YB2C2", "space_group": "I4/mcm", "property": "orbital make-up of the electronic states", "method": {"name": "r²SCAN, with Löwdin's projections of the states", "program": "our DFT code", "known_error": "In our tests on 61 crystals, our DFT code and VASP agreed within 0.05 eV on a centre and 1 point on a share nine times in ten, but another choice of orbitals often changes a share by 10 to 60% of itself, and typically moves a centre by 0.1 eV, or by 0.3 for an early metal's d and 0.7 for a metal's p."}, "notes": ["Our DFT code projects the states on free atoms' orbitals, made orthogonal by Löwdin's method, and our own script averages over energy, so counts and shares are approximate.", "A shell's centre is the mean energy of the middle 80% of its filled states, over all its element's atoms, and its marks are the means around their 10% and 90% points. Its count includes its share of the bonds, so a formally empty shell has one too.", "Energies are from the Fermi level, and states are counted down to −17 eV. A shell may have gaps between its marks, so its centre is a mean and needn't be a level. Weight in a distant band can pull a mark far out, and the centre too.", "Densities of states are of both spins, and are converged to about 5%, except beside narrow peaks and in dips. Those at the Fermi level are averaged over about 0.1 eV, so beside a steep edge they take in its tail.", "The rest of the states lies in shells that aren't named, such as most elements' outer s, or in no orbital, as between the atoms. Most metals' empty p shells aren't projected on, so their neighbours' counts and shares take in part of that weight.", "The d shell of Y is wide enough to take in part of the neighbours' states, so its weight in the filled states and at the Fermi level can be too high."], "caution": "The crystal's structure or ground state is in some doubt; see the notes after the results.", "values": {"filled_shells": {"Y 4d": {"electrons_per_atom": 1.8, "centre_eV": -4.66, "lower_mark_eV": null, "upper_mark_eV": -0.5}, "B 2p": {"electrons_per_atom": 2.3, "centre_eV": null, "lower_mark_eV": null, "upper_mark_eV": -2.2}, "C 2p": {"electrons_per_atom": 3.4, "centre_eV": -5.64, "lower_mark_eV": -10.3, "upper_mark_eV": -2.8}}, "states_at_the_fermi_level_per_eV_per_atom": 0.15, "mean_states_per_eV_per_atom_in_ranges_from_the_fermi_level": {"−1.5 to 0 eV": 0.13, "−0.3 to 0 eV": 0.15, "0 to 0.3 eV": 0.18, "0 to 1.5 eV": 0.17}, "shares_at_the_fermi_level_percent": {"Y 4d": 57, "B 2p": 24, "C 2p": 12, "the rest": 7}, "states_at_the_fermi_level_per_eV_per_atom_of_its_element": {"Y 4d": 0.43, "B 2p": 0.09, "C 2p": 0.046}}, "structure": {"cell": {"a": 5.33, "c": 7.204}, "sites": [["Y", "4a", 0, 0, 0.25], ["B", "8h", 0.1366, 0.6366, 0], ["C", "8h", 0.3375, 0.8375, 0]], "relaxed_in": "r²SCAN", "starting_structure": "a calculated one from the Alexandria database"}, "ground_state": {"method": "r²SCAN", "program": "our DFT code", "energy_above_hull_meV_per_atom": 13, "magnetic_order": "none"}, "notes_on_the_results": {"notes": ["Part of B 2p lies far down, among the s bands, which pull its lower mark down to −14.3 eV, and can pull its centre too, which comes out at −7.25 eV, so neither is given as a value.", "Part of Y 4d lies far down, among the s bands, which pull its lower mark down to −13.0 eV, so that isn't given as a value.", "Within 1.5 eV of the Fermi level the density of states, per eV and atom and averaged over about 0.1 eV, is highest (0.20) at the upper end of that range. Within 1.5 eV of the Fermi level it is lowest (0.042) at the lower end of that range.", "The remaining notes are on the crystal's structure and ground state.", "The crystal lies 13 meV per atom above another structure of this formula, one from the Materials Project in space group P4/mbm."]}, "run_times": {"this_property": ["Our DFT code, r²SCAN single point with density of states (10 atoms, 10×10×10 k-mesh, 17×17×17 k-mesh for the density of states): 12 s on 16 vCPUs (AMD EPYC)."]}}